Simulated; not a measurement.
{"formula": "Rb2TmYTe4", "space_group": "P2/m", "property": "electric field gradients and quadrupole couplings", "method": {"name": "r²SCAN+rVV10", "program": "our DFT code", "known_error": "In our tests on 74 crystals, 83 quadrupole couplings of various elements lay typically 10% from the measured ones, and within 25% four times in five, though small ones can be far off."}, "notes": ["The gradients are for atoms at rest. Vzz is the tensor's principal value of largest size. A coupling is the size of eQVzz/h, for the isotope's tabulated quadrupole moment Q (Stone, IAEA, INDC(NDS)-0833, 2021). A site's number counts its element's sites in the structure's order.", "Spin–orbit coupling is left out, which can move the gradients at and beside Te. In our tests it moved some heavy elements' by next to nothing, and Bi's in Bi₂Se₃ by over half.", "Any hyperfine field from the 4f moments of Tm is left out.", "The remaining notes are on the crystal's structure and ground state.", "Tm is calculated as trivalent, with its 4f electrons held in the core, so their moment and levels are left out. Its PAW file is pslibrary's, regenerated with an added f projector that was set by agreement with VASP.", "Tm's empty 4f level may really lie below the conduction band, and narrow the gap.", "The ground state leaves out spin–orbit coupling, which may narrow its gap.", "The gap in r²SCAN+rVV10 is typically 20 to 30% too narrow, by our tests."], "caution": "Some of these results are doubtful; see the notes after them.", "values": {"sites": {"Rb1": {"Vzz_1e21_V_per_m2": -3.69, "asymmetry": 0.03, "Vzz_axis": "at 45° to its shortest bond (to Te)", "isotope": "87Rb", "quadrupole_coupling_size_MHz": 11.9, "highest_NQR_line_MHz": 5.96}, "Rb2": {"Vzz_1e21_V_per_m2": -3.58, "asymmetry": 0.03, "Vzz_axis": "at 45° to its shortest bond (to Te)", "isotope": "87Rb", "quadrupole_coupling_size_MHz": 11.5, "highest_NQR_line_MHz": 5.78}, "Tm": {"Vzz_1e21_V_per_m2": null}, "Y": {"Vzz_1e21_V_per_m2": 0.3, "asymmetry": 0.8}, "Te1": {"Vzz_1e21_V_per_m2": -1.15, "asymmetry": 0.97}, "Te2": {"Vzz_1e21_V_per_m2": 0.95, "asymmetry": 0.23}}}, "structure": {"cell": {"a": 7.724, "b": 4.458, "c": 8.814, "beta": 106.98}, "sites": [["Rb", "1a", 0, 0, 0], ["Rb", "1e", 0.5, 0.5, 0], ["Tm", "1f", 0, 0.5, 0.5], ["Y", "1g", 0.5, 0, 0.5], ["Te", "2m", 0.23, 0, 0.6997], ["Te", "2n", 0.263, 0.5, 0.2987]], "relaxed_in": "r²SCAN+rVV10", "starting_structure": "a calculated one from the Alexandria database"}, "ground_state": {"method": "r²SCAN+rVV10", "program": "our DFT code", "energy_above_hull_meV_per_atom": 0, "magnetic_order_without_4f_moments": "none"}, "notes_on_the_results": {"notes": ["In 10²¹ V/m², Vzz comes out as +0.46 (asymmetry 0.18) at Tm. That isn't given as a value, since the 4f electrons are frozen as a round shell, which leaves out their own gradient.", "Where the asymmetry is near 1, Vzz's sign and axis say little."]}, "run_times": {"this_property": ["Our DFT code, r²SCAN+rVV10 single point with electric field gradients (8 atoms, 140 k-points): 26 s on 4 vCPUs (Intel Xeon)."]}}